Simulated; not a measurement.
{"formula": "C13H8AuN3S2", "space_group": "C2", "property": "spin–orbit splittings at the band edges", "method": {"name": "r²SCAN with spin–orbit coupling", "program": "dft", "known_error": "In our tests on 11 semiconductors with no atom heavier than tellurium, r²SCAN's split-off energies were typically 5% under the measured ones (in Carrier and Wei, arXiv:cond-mat/0403409), while its gaps are usually too narrow, and its spin splittings have had only one test against measurement (Sakano et al., arXiv:1205.3005)."}, "notes": ["The bands, and so the gap, were made self-consistent with spin–orbit coupling, with no atom moved.", "Coordinates of k are in the reciprocal axes of the conventional cell.", "The remaining notes are on the crystal's structure and ground state.", "In a crystal of molecules, the gap in r²SCAN+rVV10 was typically 35 to 45% narrower than by G₀W₀ in our tests."], "structure": {"cell": {"a": 25.429, "b": 5.791, "c": 9.162, "beta": 108.36}, "sites": [["Au", "4c", 0.1277, -0.0055, 0.1692], ["C", "4c", 0.0486, 0.1774, 0.6937], ["C", "4c", 0.0625, 0.1666, 0.8521], ["C", "4c", 0.0607, 0.4454, 0.2178], ["C", "4c", 0.0695, 1.0107, 0.6178], ["C", "4c", 0.1031, 0.8366, 0.7011], ["C", "4c", 0.1164, 0.8342, 0.8606], ["C", "4c", 0.1532, 0.6716, 0.9644], ["C", "4c", 0.1697, 0.2357, 0.4935], ["C", "4c", 0.1678, 0.7184, 0.1232], ["C", "4c", 0.1747, 0.4767, 0.9136], ["C", "4c", 0.2044, 0.5742, 0.2278], ["C", "4c", 0.2106, 0.3313, 0.019], ["C", "4c", 0.2258, 0.3802, 0.1756], ["N", "4c", 0.0808, 0.2727, 0.1933], ["N", "4c", 0.0957, 1.0002, 0.9317], ["N", "4c", 0.1681, 0.4153, 0.5493], ["H", "4c", 0.0225, 0.3182, 0.6343], ["H", "4c", 0.0481, 0.2928, 0.9178], ["H", "4c", 0.0601, 1.0153, 0.494], ["H", "4c", 0.12, 0.7063, 0.6434], ["H", "4c", 0.1638, 0.44, 0.7916], ["H", "4c", 0.2163, 0.606, 0.3504], ["H", "4c", 0.2269, 0.1797, 0.9789], ["H", "4c", 0.2541, 0.2664, 0.2582], ["S", "4c", 0.0308, 0.6777, 0.2463], ["S", "4c", 0.1758, 0.971, 0.4301]], "relaxed_in": "r²SCAN+rVV10", "starting_structure": "a measured one from the Crystallography Open Database"}, "values": {"r²SCAN_gap_without_the_coupling_eV": 2.26, "r²SCAN_gap_with_the_coupling_eV": 2.28, "valence_top_at": "near k = (0.5, 0.5, −0.17)", "conduction_bottom_at": "near k = (0.97, 0.03, 0)", "valence_spin_splitting_meV": 8, "valence_spin_splitting_coefficient_α_eV_Å": "under 0.05", "conduction_spin_splitting_meV": 1, "conduction_spin_splitting_coefficient_α_eV_Å": "under 0.05"}, "ground_state": {"method": "r²SCAN+rVV10", "program": "dft", "energy_above_hull_meV_per_atom": 286, "magnetic_order": "none"}, "notes_on_the_results": {"notes": ["Without the coupling, the valence edge at the zone-boundary point k = (0.5, 0.5, 0) has three levels within 131 meV. With it, the second pair of levels there lies 49 meV lower than the first, and the third 154 meV lower. The closest fit to one threefold level has a split-off energy of 76 meV. That doesn't count as a value, since without the coupling another level lies only 267 meV beyond them, and may be among those pairs.", "Without the coupling, the conduction edge isn't a threefold level that lies clear of the other bands, so it gets no split-off energy.", "Spins at the valence edge: the band's two branches lie 7.9 meV apart. The edge lies 0.120 Å⁻¹ from the zone-boundary point k = (0.5, 0.5, 0), where time reversal makes them meet, and 1.3 meV higher than the band there. Near that point they have no splitting that is linear in k, or one with a coefficient under 0.05 eV Å. The fit gives about 0.040, which is too small to be resolved here.", "Spins at the conduction edge: the band's two branches lie 1.0 meV apart. The edge lies 0.031 Å⁻¹ from the zone-boundary point k = (1, 0, 0), where time reversal makes them meet, and under 1 meV lower than the band there. Near that point they have no splitting that is linear in k, or one with a coefficient under 0.05 eV Å. The fit gives about 0.022, which is too small to be resolved here.", "The remaining notes are on the crystal's structure and ground state.", "Its volume ends 6% smaller than in the measured structure from which it began. The calculation leaves out thermal and zero-point expansion."]}, "run_times": {"this_property": ["r²SCAN single point, 2 runs (54 atoms): 14 s (15 k-points) and 33 s (64 k-points) on 16 vCPUs (Intel Xeon).", "r²SCAN single point with band energies, 3 runs (54 atoms, 15 k-points): from 27 s (bands at 17 k-points) to 34 s (bands at 47 k-points) on 16 vCPUs (Intel Xeon), summing to 91 s.", "r²SCAN+SOC single point with band energies (54 atoms, 15 k-points, with a search for the band edges over many further k-points): 2.9 min on 16 vCPUs (Intel Xeon).", "Together these used 82 vCPU-minutes."]}}